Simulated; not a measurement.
{"formula": "Cu5Au7Sn", "space_group": "Imm2", "property": "plasma frequency and Fermi velocity", "method": {"name": "r²SCAN", "program": "The DFT code and BoltzTraP2 26.3.1", "known_error": "In our tests on 28 metals, its plasma frequencies missed the measured ones by 13% in the median and were mostly too high, most of all in the magnets Fe and FeSn, at 1.7 and 2.6 times the measured."}, "notes": ["BoltzTraP2 interpolated the bands from 3357 irreducible k-points. The sums over the Fermi surface are at 300 K, without spin–orbit coupling. The plasma frequency is Drude's, unscreened. All electrons are taken to have one mean free path λ, which isn't calculated. Correlations that make electrons heavier are left out."], "values": {"plasma_frequency_eV": 5.11, "rms_fermi_velocity_1e5_m_per_s": 7.49, "resistivity_times_mean_free_path_1e-16_ohm_m2": 15.1, "lowest_plasma_frequency_eV": 4.48, "highest_plasma_frequency_eV": 5.49, "resistivity_times_mean_free_path_along_best_axis_1e-16_ohm_m2": 13.3, "resistivity_times_mean_free_path_along_worst_axis_1e-16_ohm_m2": 18.3}, "structure": {"cell": {"a": 5.287, "b": 8.804, "c": 9.02}, "sites": [["Cu", "2a", 0, 0, 0], ["Cu", "8e", 0.2507, 0.2427, 0.0103], ["Au", "2a", 0, 0, 0.521], ["Au", "2b", 0, 0.5, 0.611], ["Au", "2b", 0, 0.5, 0.9409], ["Au", "4d", 0, 0.1666, 0.2531], ["Au", "4d", 0, 0.1956, 0.766], ["Sn", "2b", 0, 0.5, 0.2898]], "relaxed_in": "r²SCAN", "starting_structure": "a calculated one from the Alexandria database"}, "ground_state": {"method": "r²SCAN", "program": "dft", "energy_above_hull_meV_per_atom": 71, "magnetic_order": "none"}, "notes_on_the_results": {"notes": ["The plasma frequency is 5.49 eV along b, 5.29 along c and 4.48 along a, with a root mean square of 5.11. On their own k-mesh, these sums have 0.29 states per eV and atom at the Fermi level.", "The resistivity times λ is 13.3 × 10⁻¹⁶ Ω m² along b, 14.6 along c and 18.3 along a, with a harmonic mean of 15.1."]}, "run_times": {"this_property": ["r²SCAN single point with band energies, 14 runs (13 atoms, 256 k-points): from 26 s (bands at 71 k-points) to 2.3 min (bands at 610 k-points) on 16 vCPUs (Intel Xeon), summing to 22 min.", "BoltzTraP2, band interpolation and Boltzmann transport, 4 runs (13 atoms, 6 bands): from 9 s (71 irreducible k-points) to 18 s (439 irreducible k-points) on 4 vCPUs (AMD EPYC), summing to 53 s.", "BoltzTraP2, band interpolation and Boltzmann transport (13 atoms, 6 bands, 3,357 irreducible k-points): 49 s on 32 vCPUs (AMD EPYC).", "Together these used 6.5 vCPU-hours."]}}